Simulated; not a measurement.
{"formula": "MgSe2O5", "space_group": "Pbcn", "property": "point defect", "of": {"defect": "interstitial Li"}, "method": {"name": "HSE06 supercell at one k-point, with the atoms held where r²SCAN left them after a search in PBEsol, and corrected for its size", "program": "VASP 6.6.1, with our DFT code for the band gap and the permittivities, and pydefect 0.10.1 for the correction", "known_error": "This sort of defect wasn't checked systematically, but donors' levels deeper than 0.1 eV were 0.3 eV from measured ones on average, and anion vacancies' 0.5 eV."}, "notes": ["Charges from +1 to −1 were calculated, in a supercell of 128 atoms whose images lie 12.4 Å apart. There, at one mean-value k-point, away from Γ, VASP relaxed seven defect structures with PBEsol, and then, with r²SCAN, the best at each charge that the defect held. A relaxation stops, often at its first step in the second functional, once it is predicted to gain under 4 meV more in the first or 8 meV in the second, and that gain is counted. One that runs out of steps may have up to 50 meV left. The size correction (after Kumagai and Oba) uses a static permittivity of 6.8 to 11.4 by axis.", "Only its likeliest places were calculated, so a lower one may have been missed. Only the nearest neighbours are listed, so longer bonds may be left out.", "The remaining notes are on the crystal's structure and ground state.", "The gap in r²SCAN is typically 20 to 30% too narrow, by our tests."], "caution": "Some of these results are doubtful; see the notes after them.", "structure": {"cell": {"a": 6.825, "b": 10.39, "c": 6.044}, "sites": [["Mg", "4c", 0, 0.0601, 0.25], ["Se", "8d", 0.1329, 0.3456, 0.0304], ["O", "4c", 0, 0.4315, 0.25], ["O", "8d", 0.1576, 0.0679, 0.5477], ["O", "8d", 0.1912, 0.2086, 0.1572]], "relaxed_in": "r²SCAN", "starting_structure": "a calculated one from the Materials Project"}, "values": {"host_band_gap_eV": 4.4, "stable_charges": [1, 0], "further_charges_may_be_stable": true, "transition_levels": [{"charges": "+1/0", "above_valence_band_eV": 2.98, "below_conduction_band_eV": 1.42}]}, "ground_state": {"method": "r²SCAN", "program": "our DFT code", "energy_above_hull_meV_per_atom": 0, "magnetic_order": "none"}, "notes_on_the_results": {"notes": ["VASP then ran HSE06 on three of the defect's structures and on the perfect cell, with the atoms held. Those are the states that were stable in r²SCAN or might become so, and the hybrid hasn't tested any other charge. The valence-band top is the perfect cell's highest level, moved by r²SCAN's step from its k-point to the true top, and the gap of 4.4 eV is HSE06's by our DFT code.", "The study in r²SCAN has these doubts. A charge more negative than 0 would be unusual for this defect, and isn't counted. Whether a charge more negative than 0 is stable isn't known, since that turns on an energy that this method can't give. The hybrid ran only on its structures, so a level beside a charge of −1 isn't settled here either.", "As the Fermi level rises through the gap, the defect's charge seems to go from +1 to 0, then −1. (+1/0) lies 2.98 eV above the valence-band top and 1.42 eV below the conduction-band bottom. (0/−1) isn't settled, and came out 3.35 eV above the valence-band top and 1.05 eV below the conduction-band bottom.", "Counting from the valence-band top, the study from r²SCAN's energies, in the same gap, has (+1/0) at 2.86 eV; (0/−1) at 3.28 eV. Not all of that study's levels are settled.", "At a charge of +1, it has 4 O at 1.85 to 2.10 Å. At a charge of 0, with one unpaired electron and 61% of the atoms' spin on one Se, it has 5 O at 1.90 to 2.31 Å. At a charge of −1, it has 4 O at 1.92 to 2.29 Å, and one Se atom has moved 1.0 Å away from it.", "At a charge of −1, HSE06 leaves a force of 0.8 eV/Å, net of any in the perfect cell, on an atom, so that state might gain up to some tenths of an eV by relaxing.", "At a charge of −1 the defect has more electrons than its kind usually holds. The extra electrons may be trapped on the host's atoms beside it, and no run shows whether they would be lower if trapped far away.", "HSE06 often makes so wide a gap too narrow, by a few tenths of an eV or, in the widest, by over 2 eV, so levels may lie further from one edge or both than is given, and one just inside the true gap may be missed."]}, "run_times": {"this_property": ["Our DFT code, r²SCAN single point (32 atoms, 24 k-points): 16 s on 4 vCPUs (AMD EPYC).", "Our DFT code, HSE06 single point with band energies (32 atoms, 18 k-points, bands at 1 k-point): 92 s on 16 vCPUs (AMD EPYC).", "Our DFT code, r²SCAN single point with band energies (32 atoms, 75 k-points, bands at 4 k-points): 11 s on 16 vCPUs (AMD EPYC).", "Our DFT code, r²SCAN DFPT Γ-point phonons, permittivity and Born charges with their ground state (32 atoms, 24 k-points, further k-points of its own for the field's response): 2.1 min on 16 vCPUs (AMD EPYC).", "pydefect, finite-size charge corrections, 9 runs: 2 to 3 s each on 4 vCPUs (AMD EPYC), summing to 24 s.", "Its runs, timed or not, include those on the perfect crystal, and the semilocal search for the defect's structures."]}}